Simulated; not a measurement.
{"formula": "SrBiO3", "space_group": "C2/c", "property": "elastic stiffness", "method": {"name": "r²SCAN, from the stresses under strains of about 1% with the atoms relaxed, at 0 K", "program": "dft", "known_error": "In our tests of r²SCAN on semiconductors and insulators without moments, the bulk modulus was typically 6% from the measured one (167 crystals), and the shear modulus 4%, mostly too high (57)."}, "notes": ["The constants are the independent ones, in Voigt's notation, with x along a and y in the plane of a and b.", "The first three moduli are a polycrystal's, as Hill's means of Reuss's and Voigt's bounds, and they give the sound speeds and the Debye temperature. The hydrostatic bulk modulus is a single crystal's, in the limit of zero pressure. The minimum conductivity is Cahill's estimate of what vibrations alone would carry in the same solid fully disordered, at high temperature, and isn't the crystal's.", "An elastically stable crystal can still have unstable vibrations.", "The values leave out spin–orbit coupling."], "values": {"bulk_modulus_GPa": 117, "shear_modulus_GPa": 50.9, "young_modulus_GPa": 133, "poisson_ratio": 0.31, "elastically_stable": true, "elastic_constants_GPa": {"C11": 181, "C12": 78.5, "C13": 99.3, "C22": 175, "C23": 80.3, "C33": 185, "C44": 49.9, "C55": 64.1, "C66": 50.6, "C15": 1.7, "C25": 13.4, "C35": 0.2, "C46": 5.8}, "density_g_per_cm3": 7.33, "hydrostatic_bulk_modulus_GPa": 116, "bulk_modulus_bounds_GPa": [116, 117], "shear_modulus_bounds_GPa": [50.1, 51.7], "universal_anisotropy_index": 0.17, "bulk_over_shear_modulus": 2.29, "young_moduli_along_x_y_z_GPa": [119, 127, 120], "linear_compressibilities_along_x_y_z_per_TPa": [2.68, 3.45, 2.47], "longitudinal_sound_speed_km_per_s": 5.02, "transverse_sound_speed_km_per_s": 2.64, "mean_sound_speed_km_per_s": 2.95, "debye_temperature_K": 351, "minimum_lattice_thermal_conductivity_W_per_m_K": 0.92}, "structure": {"cell": {"a": 10.582, "b": 6.047, "c": 10.328, "beta": 109.21}, "sites": [["Sr", "8f", 0.1371, 0.2038, 0.6311], ["Bi", "4c", 0.25, 0.25, 0], ["Bi", "4e", 0, 0.276, 0.25], ["O", "8f", 0.0786, 0.2313, 0.0647], ["O", "8f", 0.1523, 0.4587, 0.8309], ["O", "8f", 0.1759, 0.027, 0.3736]], "relaxed_in": "r²SCAN", "starting_structure": "a calculated one from the Alexandria database"}, "ground_state": {"method": "r²SCAN", "program": "dft", "energy_above_hull_meV_per_atom": 14, "magnetic_order": "none"}, "notes_on_the_results": {"notes": ["The remaining notes are on the crystal's structure and ground state.", "The crystal lies 14 meV per atom above another structure of this formula, a measured one (COD 1008815) in space group P2_1/c.", "At its size, the gap in r²SCAN is typically 20 to 40% too narrow, by our tests, and can be under half the real one."]}, "run_times": {"this_property": ["r²SCAN relaxation in a fixed cell for the elastic constants, 9 runs (20 atoms, 192 k-points): from 25 s (4 steps) to 87 s (7 steps) on 16 vCPUs (AMD EPYC), summing to 7.6 min.", "r²SCAN single point for the elastic constants (20 atoms, 192 k-points): 11 s on 16 vCPUs (AMD EPYC).", "Together these used 2.1 vCPU-hours."]}}